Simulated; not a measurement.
{"formula": "Y6Ag5In", "space_group": "Cmmm", "property": "optical response and colour of a metal", "method": {"name": "r²SCAN", "program": "dft", "known_error": "In our tests on 21 metals, its reflectance near 633 nm missed the measured one by 4 percentage points in the median, but by 19 to 28 in copper, TiN and AuAl₂, and in an earlier test by 38 in VN."}, "notes": ["The spectrum is that of independent particles, without local fields or spin–orbit coupling. The free electrons' damping isn't calculated, but taken as 0.1 eV. The transitions between bands are smeared by 0.1 eV, and their lifetimes, which would smooth peaks and dips, are left out.", "A reflectance is a flat surface's at normal incidence, and the colour is that of its mirror reflection in daylight. They and ε are means over polarisations. The film is free-standing and has that mean ε, and the sunlight is AM1.5G. The sphere is far smaller than the wavelength, and a value for a range is a mean over photon energy. The dip is the lowest clear local minimum from 390 to 750 nm, and its place is only rough.", "r²SCAN puts the filled d bands of Ag too high, so any transitions from them begin too low, in a true metal by some tenths of an eV.", "The lowest plasmon is taken as the first energy at which ε₁ rises through zero with an ε₂ under 2, or under 5 if that zero is sharp. The strongest peak of energy loss can lie far higher. Over 8 eV ε₁ often grazes zero, so the plasmon can be many eV wide, and another zero could have counted. Its energy hasn't been tested against measurement."], "structure": {"cell": {"a": 5.135, "b": 15.446, "c": 7.37}, "sites": [["Y", "4k", 0, 0, 0.2418], ["Y", "8n", 0, 0.3306, 0.2466], ["Ag", "2b", 0.5, 0, 0], ["Ag", "4i", 0, 0.1666, 0], ["Ag", "4j", 0, 0.1621, 0.5], ["In", "2c", 0.5, 0, 0.5]], "relaxed_in": "r²SCAN", "starting_structure": "a calculated one from the Alexandria database"}, "values": {"unscreened_plasma_energy_of_free_electrons_eV": 3.32, "least_unscreened_plasma_energy_over_polarisations_eV": 3.14, "polarisation_of_plasmon_and_onset": "none, as they are those of the mean ε", "lowest_plasmon_eV": 11.33, "interband_onset_eV": null, "reflectance_percent": {"450 nm": 35, "550 nm": 44, "633 nm": 47, "650 nm": 48}, "permittivity_at_633_nm": {"ε1": -2.1, "ε2": 9.7}, "dip_in_reflectance": {"wavelength_nm": 410, "reflectance_percent": 32}, "interband_ε2": {"0.5 eV": 75, "0.75 eV": 45, "1 eV": 23, "1.25 eV": 15, "1.5 eV": 11, "2 eV": 9.5, "3 eV": 7.3, "5 eV": 4.4}, "plasmonic_quality_−ε1/ε2_at_633_nm": 0.22, "colour_CIELAB": {"L*": 72, "a*": 0, "b*": 10, "C*": 10}, "sunlight_absorbed_by_an_opaque_piece_percent": 43, "daylight_through_a_10_nm_film_percent": 44, "width_of_hyperbolic_range_eV": 0.0, "absorption_of_a_small_sphere_in_water_um2_per_um3": {"400 to 700 nm": 26, "700 to 1350 nm": 9.0}, "mean_interband_ε2_from_800_to_2500_nm": 30}, "ground_state": {"method": "r²SCAN", "program": "dft", "energy_above_hull_meV_per_atom": 4, "magnetic_order": "none"}, "notes_on_the_results": {"notes": ["The free electrons' plasma energy is 3.32 eV (3.4 along a, 3.4 along b and 3.1 along c). The mean ε₁ first rises through zero at 2.54 eV, but with an ε₂ of 7.6 that is too damped to count as a plasmon. The lowest zero that is sharp, or has little loss, is the plasmon at 11.33 eV.", "Up to 8 eV, the mean ε₂ of the transitions between bands has local peaks of 9.0 at 3.4 eV and 7.0 at 5.7 eV. It is already over 1 at 0.3 eV, the lowest energy that is looked at, so no onset is given. A clear window, in which it stays under 1 just above the plasmon, is looked for only where the plasmon lies under 5 eV.", "At 633 nm, depending on the polarisation, it reflects 47% along a, 48% along b and 46% along c, a contrast of 2 points.", "Between 0.5 and 5 eV, a small sphere of it in water absorbs with its most prominent peak at 4.88 eV, where its cross-section for each volume is 83 μm² per μm³ and ε is −1.2 + 5.0i for the polarisation that absorbs most. The sphere's plasmon needs ε₁ near −3.5 and a small ε₂.", "From 2.50 eV to 2.63 eV, ε₁ is negative for one polarisation and positive for another, and that is the widest of several such stretches. But to count as hyperbolic it has to be larger in size than ε₂ in both, and no such range is 0.05 eV wide. Within that stretch it comes nearest at 2.55 eV, where ε is 0.18 + 7.2i along a, 0.28 + 7.3i along b and −0.33 + 8.1i along c."]}, "run_times": {"this_property": ["r²SCAN single point with independent-particle optics (12 atoms, 192 k-points, 96-point k-mesh for the optics, 202 bands, k·p interpolation between the k-points): 4.7 min on 4 vCPUs (Intel Xeon)."]}}